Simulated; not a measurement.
{"formula": "Ba5Sc6O14", "space_group": "Cmc2_1", "property": "Bader charges", "method": {"name": "r²SCAN, with Bader's analysis of the density", "program": "our DFT code", "known_error": "In our tests on over 100 crystals, our DFT code's and VASP's mean charges of an element differed by 0.01 e in the median, and by about 0.3 e at most, in perchlorates, where our DFT code's match a calculation with all the electrons."}, "notes": ["A Bader charge is not an oxidation state: in a salt it's usually smaller, and in an alloy it also counts how the atoms share the space.", "Our own script averages the atoms' charges, and gives any maximum of the density on a bond between two like atoms of a non-metal or metalloid to those atoms.", "The remaining notes are on the crystal's structure and ground state.", "The gap in r²SCAN is typically 20 to 30% too narrow, by our tests."], "structure": {"cell": {"a": 12.933, "b": 12.187, "c": 11.664}, "sites": [["Ba", "4a", 0, 0.0198, 0], ["Ba", "8b", 0.1402, 0.3266, 0.0441], ["Ba", "8b", 0.1563, 0.3769, 0.4769], ["Sc", "4a", 0, 0.2021, 0.2934], ["Sc", "4a", 0, 0.487, 0.7674], ["Sc", "8b", 0.1412, 0.1496, 0.7326], ["Sc", "8b", 0.242, 0.0985, 0.2647], ["O", "4a", 0, 0.1326, 0.6734], ["O", "4a", 0, 0.1955, 0.1278], ["O", "4a", 0, 0.3609, 0.3285], ["O", "4a", 0, 0.4976, 0.6005], ["O", "8b", 0.1274, 0.1455, 0.3682], ["O", "8b", 0.1287, 0.4363, 0.8491], ["O", "8b", 0.1566, 0.1467, 0.8989], ["O", "8b", 0.218, 0.2775, 0.6644], ["O", "8b", 0.2214, 0.0269, 0.6597]], "relaxed_in": "r²SCAN", "starting_structure": "a calculated one from the Alexandria database"}, "values": {"mean_charges_e": {"Ba": 1.57, "Sc": 1.99, "O": -1.41}, "mean_basin_volumes_Å3": {"Ba": 25.7, "Sc": 10.2, "O": 19.3}}, "ground_state": {"method": "r²SCAN", "program": "our DFT code", "energy_above_hull_meV_per_atom": 128, "magnetic_order": "none"}, "run_times": {"this_property": ["Our DFT code, r²SCAN single point with Bader charges (50 atoms, 54 k-points): 62 s on 16 vCPUs (AMD EPYC)."]}}